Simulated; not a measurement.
{"formula": "FeNi6Cu", "space_group": "P4/mmm", "property": "orbital make-up of the electronic states", "method": {"name": "r²SCAN, with Löwdin's projections of the states", "program": "our DFT code", "known_error": "In our tests on 61 crystals, our DFT code and VASP agreed within 0.05 eV on a centre and 1 point on a share nine times in ten, but another choice of orbitals often changes a share by 10 to 60% of itself, and typically moves a centre by 0.1 eV, or by 0.3 for an early metal's d and 0.7 for a metal's p."}, "notes": ["Our DFT code projects the states on free atoms' orbitals, made orthogonal by Löwdin's method, and our own script averages over energy, so counts and shares are approximate.", "A shell's centre is the mean energy of the middle 80% of its filled states, over all its element's atoms, and its marks are the means around their 10% and 90% points. Its count includes its share of the bonds, so a formally empty shell has one too.", "Energies are from the Fermi level, and states are counted down to −12 eV. A shell may have gaps between its marks, so its centre is a mean and needn't be a level. Weight in a distant band can pull a mark far out, and the centre too.", "Densities of states are of both spins, and are converged to about 5%, except beside narrow peaks and in dips. Those at the Fermi level are averaged over about 0.1 eV, so beside a steep edge they take in its tail.", "The rest of the states lies in shells that aren't named, such as most elements' outer s, or in no orbital, as between the atoms. Most metals' empty p shells aren't projected on, so their neighbours' counts and shares take in part of that weight.", "The remaining notes are on the crystal's structure and ground state.", "r²SCAN puts the magnetic metals Cr, Fe and Co too low in energy beside many of their compounds, so one that has been made can seem unstable, most of all where that element is among its competing phases.", "r²SCAN can give a metal moments that are too large, or that the real one lacks, and can choose the wrong order."], "values": {"filled_shells": {"Fe 3d": {"electrons_per_atom": 6.6, "centre_eV": -3.58, "lower_mark_eV": -5.3, "upper_mark_eV": -1.2}, "Ni 3d": {"electrons_per_atom": 8.8, "centre_eV": -2.19, "lower_mark_eV": -4.2, "upper_mark_eV": -0.7}, "Cu 3d": {"electrons_per_atom": 9.7, "centre_eV": -3.06, "lower_mark_eV": -4.5, "upper_mark_eV": -1.3}}, "states_at_the_fermi_level_per_eV_per_atom": 0.74, "mean_states_per_eV_per_atom_in_ranges_from_the_fermi_level": {"−1.5 to 0 eV": 1.79, "−0.3 to 0 eV": 0.82, "0 to 0.3 eV": 0.7, "0 to 1.5 eV": 0.71}, "shares_at_the_fermi_level_percent": {"Ni 3d": 74, "Cu 3d": 6, "Fe 3d": 6, "the rest": 15}, "states_at_the_fermi_level_per_eV_per_atom_of_its_element": {"Fe 3d": 0.33, "Ni 3d": 0.73, "Cu 3d": 0.34}}, "structure": {"cell": {"a": 3.507, "c": 6.996}, "sites": [["Fe", "1a", 0, 0, 0], ["Ni", "1c", 0.5, 0.5, 0], ["Ni", "1d", 0.5, 0.5, 0.5], ["Ni", "4i", 0, 0.5, 0.248], ["Cu", "1b", 0, 0, 0.5]], "relaxed_in": "r²SCAN", "starting_structure": "a calculated one from the Alexandria database"}, "ground_state": {"method": "r²SCAN", "program": "our DFT code", "energy_above_hull_meV_per_atom": 24, "magnetic_order": "ferromagnetic"}, "notes_on_the_results": {"notes": ["Within 1.5 eV of the Fermi level the density of states, per eV and atom and averaged over about 0.1 eV, is highest (3.17) at −1.10 eV. Within 1.5 eV of the Fermi level it is lowest (0.42) at +0.70 eV."]}, "run_times": {"this_property": ["Our DFT code, r²SCAN single point with density of states (8 atoms, 500 k-points, 3,610-point k-mesh for the density of states, spin-polarised): 37 s on 16 vCPUs (AMD EPYC)."]}}